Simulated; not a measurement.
{"formula": "Zn2AlO2N", "space_group": "Cmc2_1", "property": "point defect", "of": {"defect": "O on N's site"}, "method": {"name": "r²SCAN supercell at one k-point, searched from several starting structures in PBEsol, relaxed in VASP, given its energies by single points in our DFT code, corrected for its size, and set against HSE06's band edges", "program": "VASP 6.6.1 for the supercells' structures, with our DFT code for their energies, our DFT code for the band edges and the permittivity, and pydefect 0.10.1 for the correction", "known_error": "This sort of defect wasn't checked systematically, but donors' levels deeper than 0.1 eV were 0.4 eV from measured ones on average, and anion vacancies' 0.6 eV; formation energies were 0.5 eV off for Schottky and Frenkel pairs, nearly all in halides, and a like calculation of neutral oxygen vacancies was 0.8 eV off. All those tests but the oxygen vacancies' had VASP's energies for the supercells, and not our DFT code's. The cells weren't relaxed again in our DFT code, which would usually change the energies only slightly."}, "notes": ["Charges from +1 to −1 were calculated, in a supercell of 72 atoms whose images lie 9.5 Å apart. There, at one mean-value k-point, away from Γ, VASP relaxed eleven defect structures with PBEsol, and then, with r²SCAN, the best at each charge that the defect held. A relaxation stops, often at its first step in the second functional, once it is predicted to gain under 4 meV more in the first or 8 meV in the second, and that gain is counted. One that runs out of steps may have up to 50 meV left. The size correction (after Kumagai and Oba) uses a static permittivity of 8.0 to 10.1 by axis.", "The remaining notes are on the crystal's structure and ground state.", "The gap of an oxide of Zn, Cd, In or tetravalent Sn in r²SCAN is often half the real one."], "caution": "Some of these results are doubtful; see the notes after them.", "values": {"host_band_gap_eV": 3.31, "stable_charges": [1, 0], "further_charges_may_be_stable": true, "transition_levels": [{"charges": "+1/0", "above_valence_band_eV": 3.26, "below_conduction_band_eV": 0.05, "kind": "shallow donor"}], "formation_energy_with_fermi_level_at_valence_band_top_eV": {"+1": -2.17, "0": 1.09}, "formation_energy_with_fermi_level_in_mid_gap_eV": -0.51, "growth_for_these_energies": {"chemical_potentials_from_elements_at_0_K_eV": {"O": -3.27, "N": -0.07}, "in_equilibrium_with": ["the phases into which the crystal would decompose, in its place", "elemental Zn", "solid Zn₃N₂ from the Materials Project", "solid ZnO from the Materials Project"]}, "opposite_growth": {"chemical_potentials_from_elements_at_0_K_eV": {"O": -3.43, "N": -0.07}, "in_equilibrium_with": ["the phases into which the crystal would decompose, in its place", "elemental Zn", "solid Zn₃N₂ from the Materials Project", "solid ZnAl₂O₄ from the Materials Project", "solid ZnAlON from OQMD"], "adds_to_formation_energy_eV": 0.16}}, "structure": {"cell": {"a": 9.463, "b": 5.531, "c": 5.169}, "sites": [["Zn", "8b", 0.1594, 0.1751, 0], ["Al", "4a", 0, 0.3406, 0.4963], ["O", "8b", 0.1551, 0.1761, 0.6045], ["N", "4a", 0, 0.3548, 0.1405]], "relaxed_in": "r²SCAN", "starting_structure": "a calculated one from the Alexandria database"}, "ground_state": {"method": "r²SCAN", "program": "our DFT code", "energy_above_hull_meV_per_atom": 10, "magnetic_order": "none"}, "notes_on_the_results": {"notes": ["Aligned by the mean electrostatic potential, HSE06's valence-band top lies 0.75 eV below r²SCAN's, and its conduction-band bottom 0.25 eV above r²SCAN's, whose gap is 2.31 eV with the supercell's settings. Unless it is said below, a deep level stays put while those edges move, so its depth changes by that edge's shift.", "The formation energies and levels are from single points in our DFT code with r²SCAN, at the same k-point, on the structures that VASP relaxed: the perfect cell's and the defect's at a charge of +1. The elements' energies are our DFT code's too, as the chemical potentials are. The structures, the spins, the orbitals that decide which states count and the band masses are VASP's. So are r²SCAN's own gap and band edges above. Any other structure's energy is VASP's, plus the two codes' difference at the nearest of those charges.", "The level (+1/0) is shallow: no deeper state of its electron was found by a search that began in PBEsol, and a hydrogen-like model with a calculated band mass of 0.28 free-electron masses binds it by roughly 0.049 eV.", "At a charge of +1, it has 2 Al at 1.85 Å and 2 Zn at 2.08 Å, where N had 2 Al at 1.84 Å and 2 Zn at 1.95 Å.", "By these energies the crystal can't form from N₂ and O₂ at 1000 K and 1 bar (−1.03 eV for N and −1.10 eV for O), so, of the growths that its competing phases allow, the one that needs the least of those gases is taken, whether or not it is the best. These energies put the crystal 10 meV per atom above its competing phases of other formulas, which is within the functional's error, so it is taken as level with them, which narrows the chemical potentials' range or fixes them.", "At a charge of −1 the extra electrons spread widely from each of the search's usual starting structures that settled in PBEsol, whose conduction band lies too low. So four distorted starting structures were relaxed again at a k-point where that band lies 1.16 eV higher. The lowest structure that kept those electrons localised was relaxed in r²SCAN at the usual k-point, but gave no such state there. A DX centre isn't ruled out.", "With the Fermi level less than 2.17 eV above the valence-band top its energy is below zero, so it would form until it had pushed the Fermi level back.", "Only the nearest neighbours are listed, so longer bonds may be left out. HSE06 often makes so wide a gap too narrow, by a few tenths of an eV or, in the widest, by over 2 eV, so levels may lie further from one edge or both than is given, and one just inside the true gap may be missed. The edges' error also passes into the formation energies of charged states, and of those with a shallow or localised carrier."]}, "run_times": {"this_property": ["Our DFT code, r²SCAN single point, 3 runs: from 8 s (12 atoms, 72 k-points) to 47 s (72 atoms, 1 k-point, charged cell) on 4 vCPUs, summing to 77 s.", "Our DFT code, HSE06 single point with band energies (12 atoms, 105 k-points, bands at 4 k-points): 80 s on 16 vCPUs (AMD EPYC).", "Our DFT code, r²SCAN single point with band energies (12 atoms, 126 k-points, bands at 4 k-points): 25 s on 4 vCPUs (Intel Xeon Platinum 8259CL).", "Our DFT code, r²SCAN DFPT Γ-point phonons, permittivity and Born charges with their ground state (12 atoms, 120 k-points, further k-points of its own for the field's response): 38 s on 16 vCPUs (AMD EPYC).", "pydefect, finite-size charge corrections, 11 runs: 2 to 3 s each on 4 vCPUs, summing to 24 s.", "Its runs, timed or not, include those on the perfect crystal, and any on an element, but not those behind its hull of competing phases."]}}